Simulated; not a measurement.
{"formula": "MgZnSe2", "space_group": "R3m", "property": "band gap", "method": {"name": "HSE06, without phonons or spin–orbit coupling, but for the values that name the coupling", "program": "dft", "known_error": "In our tests on 150 semiconductors to which it gave 1 to 4 eV, HSE06 missed the measured gap by 0.3 eV on average, and was up to about 1 eV too narrow in ionic ones."}, "notes": ["The change that spin–orbit coupling makes to the gap is from HSE06 made self-consistent with it.", "In our tests on 16 gaps under 4 eV, HSE06 with the coupling was 0.2 eV narrower than measured on average, and it can be 1 eV narrower in an ionic crystal."], "caution": "The crystal's structure or ground state is in some doubt; see the notes after the results.", "values": {"band_gap_eV": 2.77, "gap_type": "direct", "valence_top_at": "Γ", "conduction_bottom_at": "Γ", "least_direct_gap_eV": 2.77, "band_gap_with_spin_orbit_eV": 2.63, "least_direct_gap_with_spin_orbit_eV": 2.63}, "structure": {"cell": {"a": 4.084, "c": 20.106}, "sites": [["Mg", "3a", 0, 0, 0], ["Zn", "3a", 0, 0, 0.5001], ["Se", "3a", 0, 0, 0.1279], ["Se", "3a", 0, 0, 0.6216]], "relaxed_in": "r²SCAN+rVV10", "starting_structure": "a calculated one from the Alexandria database"}, "ground_state": {"method": "r²SCAN+rVV10", "program": "dft", "energy_above_hull_meV_per_atom": 32, "band_gap_eV": 2.23, "magnetic_order": "none"}, "notes_on_the_results": {"notes": ["The remaining notes are on the crystal's structure and ground state.", "Another structure of this formula, one from Alexandria in space group Pna2_1, lies 8 meV per atom below the crystal."]}, "run_times": {"this_property": ["HSE06 single point with band energies (4 atoms, 108 k-points, bands at 1 k-point): 15 s on 16 vCPUs (AMD EPYC).", "r²SCAN+SOC single point with band energies (4 atoms, 64 k-points, with a search for the band edges over many further k-points): 8 s on 16 vCPUs (AMD EPYC).", "HSE06+SOC single point (4 atoms, 108 k-points): 33 s on 16 vCPUs (AMD EPYC).", "r²SCAN single point, 2 runs (4 atoms): 5 s (108 k-points) and 8 s (500 k-points) on 4 vCPUs (AMD EPYC).", "r²SCAN single point with band energies, 2 runs (4 atoms, 108 k-points): 4 s (bands at 3 k-points) and 6 s (bands at 68 k-points) on 4 vCPUs (AMD EPYC).", "Together these used 16 vCPU-minutes."]}}